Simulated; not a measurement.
{"formula": "Cd4Se3S", "space_group": "Pmn2_1", "property": "infrared spectrum", "method": {"name": "r²SCAN+rVV10, from the harmonic vibrations at Γ and the Born charges, with the response to a field in r²SCAN", "program": "dft", "known_error": "In our tests of r²SCAN on 200 measured infrared and Raman lines of 41 crystals, half of the frequencies were within 1.6% and nine in ten within 7%, soft ones worst, but no intensity was compared with a measurement."}, "notes": ["By symmetry, the optical modes are 10A2, seen in Raman spectra alone; and 13A1 + 9B1 + 13B2, seen in both Raman and infrared spectra.", "Only a few kinds of bond are examined in naming a mode's motion, so it may also stretch others.", "The lines are at their harmonic, transverse frequencies. Stability away from Γ wasn't calculated. Intensities are areas, averaged over directions and for a mole of the formula as it's written. A relative one has the largest as 100, and is null where symmetry forbids the line. Brackets give the direction of the field that is absorbed. Only the main shares of the kinetic energy are given.", "The remaining notes are on the crystal's structure and ground state.", "The gap in r²SCAN+rVV10 is typically 20 to 30% too narrow, by our tests."], "caution": "Some of these results are doubtful; see the notes after them.", "values": {"infrared_active_lines": 35, "strongest_line_cm-1": 167, "its_intensity_km_per_mol": 340, "total_intensity_km_per_mol": 1530, "highest_polar_longitudinal_frequency_cm-1": 285, "lines": [{"frequency_cm-1": 32, "symmetry": "A2", "relative_intensity": null, "raman_active": true, "kinetic_energy": "Cd 65%, Se 34%"}, {"frequency_cm-1": 33, "symmetry": "A1 (∥ c)", "relative_intensity": 0, "raman_active": true, "kinetic_energy": "Cd 68%, Se 29%"}, {"frequency_cm-1": 34, "symmetry": "A2", "relative_intensity": null, "raman_active": true, "kinetic_energy": "Cd 72%, Se 22%"}, {"frequency_cm-1": 41, "symmetry": "B1 (∥ a)", "relative_intensity": 0, "raman_active": true, "kinetic_energy": "Cd 74%, Se 24%"}, {"frequency_cm-1": 48, "symmetry": "A2", "relative_intensity": null, "raman_active": true, "kinetic_energy": "Cd 71%, Se 29%"}, {"frequency_cm-1": 49, "symmetry": "B2 (∥ b)", "relative_intensity": 0, "raman_active": true, "kinetic_energy": "Cd 73%, Se 25%"}, {"frequency_cm-1": 50, "symmetry": "A1 (∥ c)", "relative_intensity": 0, "raman_active": true, "kinetic_energy": "Cd 75%, Se 22%"}, {"frequency_cm-1": 52, "symmetry": "B1 (∥ a)", "relative_intensity": 0, "raman_active": true, "kinetic_energy": "Cd 74%, Se 22%"}, {"frequency_cm-1": 53, "symmetry": "B2 (∥ b)", "relative_intensity": 0, "raman_active": true, "kinetic_energy": "Cd 77%, Se 16%"}, {"frequency_cm-1": 57, "symmetry": "A2", "relative_intensity": null, "raman_active": true, "kinetic_energy": "Cd 78%, Se 20%"}, {"frequency_cm-1": 58, "symmetry": "B2 (∥ b)", "relative_intensity": 0, "raman_active": true, "kinetic_energy": "Cd 80%, Se 15%"}, {"frequency_cm-1": 59, "symmetry": "A1 (∥ c)", "relative_intensity": 0, "raman_active": true, "kinetic_energy": "Cd 81%, Se 15%"}, {"frequency_cm-1": 59, "symmetry": "B1 (∥ a)", "relative_intensity": 0, "raman_active": true, "kinetic_energy": "Cd 77%, Se 22%"}, {"frequency_cm-1": 63, "symmetry": "A1 (∥ c)", "relative_intensity": 0, "raman_active": true, "kinetic_energy": "Cd 81%"}, {"frequency_cm-1": 108, "symmetry": "A2", "relative_intensity": null, "raman_active": true, "kinetic_energy": "Cd 81%, Se 15%"}, {"frequency_cm-1": 109, "symmetry": "B2 (∥ b)", "relative_intensity": 0, "raman_active": true, "kinetic_energy": "Cd 77%, Se 21%"}, {"frequency_cm-1": 117, "symmetry": "B2 (∥ b)", "relative_intensity": 0, "raman_active": true, "kinetic_energy": "Cd 80%, Se 18%"}, {"frequency_cm-1": 126, "symmetry": "B2 (∥ b)", "relative_intensity": 0, "raman_active": true, "kinetic_energy": "Cd 90%"}, {"frequency_cm-1": 128, "symmetry": "B1 (∥ a)", "relative_intensity": 0, "raman_active": true, "kinetic_energy": "Cd 100%"}, {"frequency_cm-1": 129, "symmetry": "A1 (∥ c)", "relative_intensity": 0, "raman_active": true, "kinetic_energy": "Cd 100%"}, {"frequency_cm-1": 137, "symmetry": "A1 (∥ c)", "relative_intensity": 0, "raman_active": true, "kinetic_energy": "Cd 99%"}, {"frequency_cm-1": 167, "symmetry": "A1 (∥ c)", "relative_intensity": 100, "raman_active": true, "kinetic_energy": "Se 66%, Cd 34%", "motion": "stretches Cd–Se"}, {"frequency_cm-1": 169, "symmetry": "B1 (∥ a)", "relative_intensity": 54, "raman_active": true, "kinetic_energy": "Se 78%, Cd 22%", "motion": "stretches Cd–Se"}, {"frequency_cm-1": 172, "symmetry": "B2 (∥ b)", "relative_intensity": 92, "raman_active": true, "kinetic_energy": "Se 62%, Cd 38%", "motion": "stretches Cd–Se"}, {"frequency_cm-1": 174, "symmetry": "A1 (∥ c)", "relative_intensity": 4, "raman_active": true, "kinetic_energy": "Se 74%, Cd 26%", "motion": "stretches Cd–Se"}, {"frequency_cm-1": 175, "symmetry": "A2", "relative_intensity": null, "raman_active": true, "kinetic_energy": "Se 66%, Cd 34%", "motion": "stretches Cd–Se"}, {"frequency_cm-1": 176, "symmetry": "B1 (∥ a)", "relative_intensity": 44, "raman_active": true, "kinetic_energy": "Se 71%, Cd 27%", "motion": "stretches Cd–Se"}, {"frequency_cm-1": 176, "symmetry": "B2 (∥ b)", "relative_intensity": 6, "raman_active": true, "kinetic_energy": "Se 69%, Cd 31%", "motion": "stretches Cd–Se"}, {"frequency_cm-1": 176, "symmetry": "A2", "relative_intensity": null, "raman_active": true, "kinetic_energy": "Se 68%, Cd 32%", "motion": "stretches Cd–Se"}, {"frequency_cm-1": 177, "symmetry": "A1 (∥ c)", "relative_intensity": 0, "raman_active": true, "kinetic_energy": "Se 82%, Cd 17%", "motion": "stretches Cd–Se"}, {"frequency_cm-1": 180, "symmetry": "A2", "relative_intensity": null, "raman_active": true, "kinetic_energy": "Se 69%, Cd 30%", "motion": "stretches Cd–Se"}, {"frequency_cm-1": 181, "symmetry": "A1 (∥ c)", "relative_intensity": 7, "raman_active": true, "kinetic_energy": "Se 84%", "motion": "stretches Cd–Se"}, {"frequency_cm-1": 185, "symmetry": "B1 (∥ a)", "relative_intensity": 0, "raman_active": true, "kinetic_energy": "Se 71%, Cd 29%", "motion": "stretches Cd–Se"}, {"frequency_cm-1": 185, "symmetry": "B2 (∥ b)", "relative_intensity": 0, "raman_active": true, "kinetic_energy": "Se 73%, Cd 27%", "motion": "stretches Cd–Se"}, {"frequency_cm-1": 188, "symmetry": "B2 (∥ b)", "relative_intensity": 0, "raman_active": true, "kinetic_energy": "Se 79%, Cd 21%", "motion": "stretches Cd–Se"}, {"frequency_cm-1": 188, "symmetry": "B1 (∥ a)", "relative_intensity": 1, "raman_active": true, "kinetic_energy": "Se 75%, Cd 24%", "motion": "stretches Cd–Se"}, {"frequency_cm-1": 188, "symmetry": "A2", "relative_intensity": null, "raman_active": true, "kinetic_energy": "Se 74%, Cd 26%", "motion": "stretches Cd–Se"}, {"frequency_cm-1": 192, "symmetry": "A1 (∥ c)", "relative_intensity": 0, "raman_active": true, "kinetic_energy": "Se 75%, Cd 24%", "motion": "stretches Cd–Se"}, {"frequency_cm-1": 194, "symmetry": "B2 (∥ b)", "relative_intensity": 0, "raman_active": true, "kinetic_energy": "Se 77%, Cd 22%", "motion": "stretches Cd–Se"}, {"frequency_cm-1": 267, "symmetry": "B1 (∥ a)", "relative_intensity": 46, "raman_active": true, "kinetic_energy": "S 88%", "motion": "stretches Cd–S"}, {"frequency_cm-1": 268, "symmetry": "A1 (∥ c)", "relative_intensity": 16, "raman_active": true, "kinetic_energy": "S 89%", "motion": "stretches Cd–S"}, {"frequency_cm-1": 269, "symmetry": "B2 (∥ b)", "relative_intensity": 2, "raman_active": true, "kinetic_energy": "S 89%", "motion": "stretches Cd–S"}, {"frequency_cm-1": 270, "symmetry": "A1 (∥ c)", "relative_intensity": 30, "raman_active": true, "kinetic_energy": "S 87%", "motion": "stretches Cd–S"}, {"frequency_cm-1": 271, "symmetry": "B2 (∥ b)", "relative_intensity": 43, "raman_active": true, "kinetic_energy": "S 88%", "motion": "stretches Cd–S"}, {"frequency_cm-1": 272, "symmetry": "A2", "relative_intensity": null, "raman_active": true, "kinetic_energy": "S 87%", "motion": "stretches Cd–S"}]}, "structure": {"cell": {"a": 8.544, "b": 7.399, "c": 6.966}, "sites": [["Cd", "2a", 0, 0.1551, 0], ["Cd", "2a", 0, 0.83, 0.4846], ["Cd", "4b", 0.2437, 0.6707, 0.0009], ["Se", "2a", 0, 0.1633, 0.6203], ["Se", "4b", 0.2491, 0.3324, 0.1211], ["S", "2a", 0, 0.8316, 0.1202]], "relaxed_in": "r²SCAN+rVV10", "starting_structure": "a calculated one from the Alexandria database"}, "ground_state": {"method": "r²SCAN+rVV10", "program": "dft", "energy_above_hull_meV_per_atom": 2, "magnetic_order": "none"}, "notes_on_the_results": {"notes": ["The second strongest line, at 172 cm⁻¹, is 92% as strong as the strongest, so a small error could make them change places.", "The Born charges, as means over directions and each element's atoms, are 2.20 for Cd, −2.14 for Se and −2.38 for S."]}, "run_times": {"this_property": ["r²SCAN+rVV10 finite-difference Γ-point phonons with their ground state (16 atoms, 54 k-points): 14 s on one H100 GPU.", "r²SCAN DFPT permittivity and Born charges with their ground state (16 atoms, 54 k-points, 250-point k-mesh for the density and further k-points of its own for the field's response): 12 s on one H100 GPU.", "Together these used 26 s of an H100."]}}